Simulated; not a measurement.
{"formula": "K(IF5)2(HF2)", "space_group": "I4/mcm", "property": "elastic stiffness", "method": {"name": "r²SCAN, from the stresses under strains of about 1% with the atoms relaxed, at 0 K", "program": "dft", "known_error": "In our tests of r²SCAN on semiconductors and insulators without moments, the bulk modulus was typically 6% from the measured one (167 crystals), and the shear modulus 4%, mostly too high (57)."}, "notes": ["The constants are the independent ones, in Voigt's notation, with x along a and y in the plane of a and b.", "The first three moduli are a polycrystal's, as Hill's means of Reuss's and Voigt's bounds, and they give the sound speeds and the Debye temperature. The hydrostatic bulk modulus is a single crystal's, in the limit of zero pressure. The minimum conductivity is Cahill's estimate of what vibrations alone would carry in the same solid fully disordered, at high temperature, and isn't the crystal's.", "An elastically stable crystal can still have unstable vibrations.", "The values leave out spin–orbit coupling.", "The remaining notes are on the crystal's structure and ground state.", "The gap of a halide in r²SCAN is typically 25 to 35% too narrow, by our tests.", "With spin–orbit coupling a gap in r²SCAN is usually too narrow, so it needn't be nearer the real one than the gap without."], "caution": "Some of these results are doubtful; see the notes after them.", "values": {"bulk_modulus_GPa": 20.1, "shear_modulus_GPa": 7.2, "young_modulus_GPa": 19.3, "poisson_ratio": 0.34, "elastically_stable": true, "elastic_constants_GPa": {"C11": 25.8, "C12": 14.7, "C13": 16.8, "C33": 36.3, "C44": 8.0, "C66": 7.2}, "density_g_per_cm3": 3.4, "hydrostatic_bulk_modulus_GPa": 19.7, "bulk_modulus_bounds_GPa": [19.7, 20.5], "shear_modulus_bounds_GPa": [7.1, 7.3], "universal_anisotropy_index": 0.16, "bulk_over_shear_modulus": 2.79, "young_moduli_along_x_y_z_GPa": [15.4, 15.4, 22.4], "longitudinal_sound_speed_km_per_s": 2.96, "transverse_sound_speed_km_per_s": 1.45, "mean_sound_speed_km_per_s": 1.63, "debye_temperature_K": 193, "minimum_lattice_thermal_conductivity_W_per_m_K": 0.52}, "structure": {"cell": {"a": 9.812, "c": 10.586}, "sites": [["K", "4a", 0, 0, 0.25], ["H", "4b", 0, 0.5, 0.25], ["I", "8h", 0.157, 0.657, 0], ["F", "8g", 0, 0.5, 0.1422], ["F", "8h", 0.2907, 0.7907, 0], ["F", "32m", 0.0834, 0.2215, 0.3749]], "relaxed_in": "r²SCAN", "starting_structure": "a measured one from the Crystallography Open Database"}, "ground_state": {"method": "r²SCAN", "program": "dft", "energy_above_hull_meV_per_atom": 0, "magnetic_order": "none"}, "notes_on_the_results": {"notes": ["The constants are rough, as the different strains' results disagree by up to 2 GPa."]}, "run_times": {"this_property": ["r²SCAN relaxation in a fixed cell for the elastic constants, 5 runs (32 atoms, 45 k-points): from 9 s (1 step) to 52 s (10 steps) on 16 vCPUs (AMD EPYC), summing to 2.5 min."]}}